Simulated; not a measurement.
{"formula": "ZrTeSe", "space_group": "P-3m1", "property": "random alloy", "of": {"alloy": "Zr(Te1-xSex)2", "x": 0.5}, "method": {"name": "r²SCAN+rVV10 on a special quasirandom cell of 81 atoms, at 0 K and without the entropy of mixing; the gap is HSE06's without spin–orbit coupling, self-consistent on one k-point, plus what a dense mesh adds in the end members, and with degenerate band edges averaged", "program": "The DFT code, and icet 4.0 for the arrangement"}, "notes": ["Those differ slightly, which adds to the error of any difference between the runs, and can by itself fail a check.", "The distances are means over each shared site's 3 nearest atoms.", "The formation energy is relative to ω-Zr (lower in r²SCAN+rVV10 than its usual form), trigonal Se and trigonal Te."], "caution": "Some of these results are doubtful; see the notes after them.", "structure": {"cell": {"a": 3.893, "c": 6.572}, "sites": [["Zr", "1a", 0, 0, 0], [{"Te": 0.5, "Se": 0.5}, "2d", "1/3", "2/3", 0.2533]], "relaxed_in": "r²SCAN+rVV10", "starting_structure": "one between the relaxed ZrTe2 and ZrSe2, both begun in the structure of ZrTe2, which is a calculated one from the Materials Project"}, "values": {"band_gap_eV": 0.35, "band_gap_with_spin_orbit_eV": null, "gap_type": "indirect", "valence_top_at": "Γ", "conduction_bottom_at": "L", "least_direct_gap_at_the_points_calculated_eV": 1.21, "bowing_at_this_x_eV": null, "end_members_gaps_in_this_structure_eV": {"ZrSe2": 0.96}, "mixing_energy_meV_per_atom": 11.1, "interaction_parameter_eV_per_shared_site": 0.066, "formation_energy_eV_per_atom": -1.303, "density_g_per_cm3": 5.73, "volume_Å3_per_atom": 28.76, "volume_above_vegards_law_percent": 2.0, "mean_nearest_neighbour_distances_Å": {"Zr–Te": 2.9, "Zr–Se": 2.69}}, "ground_state": {"method": "r²SCAN+rVV10", "program": "dft", "energy_above_hull_meV_per_atom": 11}, "notes_on_the_results": {"notes": ["The valence top is the mean of levels that lie up to 0.20 eV apart in this cell.", "The gap with spin–orbit coupling has no value, since the coupling may have inverted r²SCAN+rVV10's bands, whose gap is 0.13 eV without it. Taken as it stands, the coupling's change of −0.22 eV would give 0.13 eV.", "The bowing has no value, since ZrTe2 has no gap in this structure.", "The structure is the supercell's average, in ZrTe2's symmetry, and the atoms lie up to 0.22 Å from its sites. A learned potential took the relaxation's first steps, and DFT finished it.", "Another structure of this formula, one built by analogy with a form of TiTeSe, in space group P3m1, lies 8 meV per atom below the crystal. That structure has a formation energy of −1.311 eV per atom and 28.4 Å³ per atom, and is listed with 3 atoms in its primitive cell. On its own mesh of k-points, that structure's gap is zero in r²SCAN+rVV10."], "on_the_method": {"known_error": "In our tests on 27 semiconductors to which it gave under 1 eV, HSE06 missed the measured gap by 0.2 eV on average."}}, "run_times": {"this_property": ["r²SCAN+rVV10 single point, 8 runs (3 atoms): from 5 s (144 k-points, spin-polarised) to 8 s (450 k-points, spin-polarised, light settings) on 4 vCPUs, summing to 50 s.", "r²SCAN+rVV10 relaxation, 3 runs (3 atoms): from 7 s (576 k-points, 2 steps) to 19 s (450 k-points, 7 steps) on 4 vCPUs, summing to 35 s.", "r²SCAN+rVV10 relaxation, 2 runs (6 steps): 9 s (3 atoms, 2,890 k-points) and 2.1 min (81 atoms, 2×2×2 k-mesh) on 16 vCPUs (AMD EPYC).", "r²SCAN+rVV10 single point with band energies, 7 runs (3 atoms): from 4 s (27 k-points, bands at 4 k-points) to 11 s (576 k-points, bands at 943 k-points) on 4 vCPUs, summing to 53 s.", "r²SCAN+rVV10 single point with band energies (81 atoms, 1 k-point, bands at 7 k-points): 58 s on 16 vCPUs (AMD EPYC).", "r²SCAN+rVV10 single point with density of states (3 atoms, 1,944 k-points): 8 s on 4 vCPUs (AMD EPYC 9R45).", "r²SCAN+rVV10+SOC single point with density of states (3 atoms, 1,944 k-points): 8 s on 16 vCPUs (AMD EPYC).", "r²SCAN+rVV10+SOC single point with band energies, 2 runs (3 atoms): 7 s (27 k-points, bands at 4 k-points) and 45 s (1,944 k-points, bands at 9 k-points) on 4 vCPUs.", "r²SCAN+rVV10+SOC single point with band energies (81 atoms, 1 k-point, bands at 2 k-points): 2.6 min on 16 vCPUs (AMD EPYC).", "The learned potential PET-MAD, first guess at the structure, which DFT may not use (3 atoms): 15 s on 4 vCPUs (AMD EPYC).", "The learned potential PET-MAD, relaxations of the shaken end members, with the choice of their supercell (81 atoms): 50 s on 4 vCPUs (AMD EPYC).", "HSE06 single point with band energies (3 atoms, 196 k-points, bands at 4 k-points): 28 s on 16 vCPUs (AMD EPYC).", "HSE06 single point with band energies, 2 runs (3 atoms, bands at 4 k-points): 12 s (240 k-points) and 12 s (27 k-points) on 16 vCPUs (AMD EPYC).", "icet and the learned potential PET-MAD, search for a special quasirandom structure, and its relaxation to start DFT from (81 atoms): 31 s on 4 vCPUs (Intel Xeon).", "HSE06 single point with unfolded bands (81 atoms, 1 k-point, bands at 3 k-points): 30 min on 32 vCPUs (AMD EPYC).", "Together these used 18 vCPU-hours.", "Of these, the runs added for a random alloy's supercell (methods run: r²SCAN+rVV10, a learned potential, HSE06, r²SCAN+rVV10+SOC) used 18 vCPU-hours.", "A calculation may also rest on runs that weren't added for it.", "Its runs, timed or not, include those on its pure end members."]}}